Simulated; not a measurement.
{"subject": "Segregation of Si in place of Ni to the Σ5 (210)[001] symmetric tilt boundary of NiAl (CsCl type)", "series": ["Guests in place of Ni at the Σ5 (210)[001] symmetric tilt boundary of NiAl (CsCl type), in which the guest changes", "Si in place of Ni at the grain boundaries of NiAl (CsCl type), in which the boundary changes"], "method": "Plane-wave PAW r²SCAN, at a cutoff of 480 eV, with no spin–orbit coupling, zero-point energy or entropy. The periodic cell has 176 sites and one guest for every 0.73 nm² of the boundary, 8.6 Å from its images. Its size is fixed, and its second boundary, whose atoms are held, is 14.4 Å away. The learned potential PET-MAD proposed forms at the boundary from 39 starts. r²SCAN relaxed 5 of those forms, mostly the likeliest to be lowest. The perfect crystal, in a cell of 128 sites, was searched likewise. Throughout, the perfect crystal included, the guest replaces one Ni atom. It may prefer another sort of site, which isn't compared here. A guest beside a vacancy wasn't tried, and a large one may lie lower there. Relaxations ran to 0.015 eV/Å, looser than the program's default, on 5 k-points with a Gaussian smearing of 0.25 eV. Each energy is a single point on 27 k-points, at a smearing of 0.15 eV, with a search for lower electronic states, extrapolated to no smearing. In those the program solves a few k-points and interpolates to the rest, which isn't its default, and the search's trials take a coarser mesh. The other cells' meshes are about as dense. The other methods are such single points on r²SCAN's lowest structures, scaled to their own volume of NiAl: PBEsol (360 eV, lengths × 0.9993) and RPBE (360 eV, lengths × 1.0186). Neighbours are an element's atoms up to 1.25 times as far as its nearest. A segregation energy is a form's energy less that of the guest's lowest form in the perfect crystal, so a negative one means that the boundary binds it. Whether the guest would dissolve or precipitate isn't tested.", "known_errors": "In our tests on 6 cases in conducting compounds, twice the area moved the lowest segregation energy by 0.03 eV on average (3% of the mean size, and at most 0.05 eV), and the change in the work of separation by 0.02 eV on average (2% of the mean size, and at most 0.03 eV). Harder searches on other potentials found a form over 0.05 eV lower, in the bulk or at the boundary, in 1 of 20 random cases, and on the faces in 1 of 20. The wider cells were of NiAl, RuAl and TiN, the searches were in those, ZrN and TaN, and neither had a silicide or an antisite.", "lab_check": "Too few measurements could be compared to pass or fail our segregation energies in conducting compounds. Against the only one, a loosely measured free energy in NiAl, r²SCAN bound the guest too strongly, by 438% of the measured size.", "clean_boundary": {"method": "r²SCAN", "crystal": "CsCl type", "sigma": 5, "disorientation_deg": 36.87, "energy_J_m2": 1.189, "excess_volume_A": 0.34, "work_of_separation_J_m2": 3.28, "roomiest_hole_radius_A": 1.98, "roomiest_hole_radius_in_the_bulk_A": 1.6, "repeat_in_coincidence_cells": 1, "found_by": "A search of 932 trials on interatomic potentials, ranked by the learned PET-MAD, varied the grains' slide, the boundary's number of atoms and its repeat, at the crystal's composition. r²SCAN relaxed the lowest candidates, and this is the lowest of those that ended soundly, or the simplest that ties with it."}, "in_the_perfect_crystal": [{"form": "in place of Ni", "r²SCAN": {"site_without_the_guest": {"neighbours": "8 Al at a mean 2.48 Å and 6 Ni at a mean 2.86 Å", "Voronoi_volume_A3": 11.7}, "guest_to_neighbours_A": {"Al": [2.57, 2.57, 2.57, 2.57, 2.57, 2.57, 2.57, 2.57], "Ni": [2.82, 2.82, 2.82, 2.83, 2.83, 2.83]}, "guest_Voronoi_volume_A3": 12.6, "largest_move_of_the_host_A": 0.1, "guest_Bader_charge_e": -1.78}}], "at_the_boundary": [{"form": "in place of Ni, 0.3 Å from the plane", "such_places_per_nm2": 5.45, "r²SCAN": {"site_without_the_guest": {"neighbours": "6 Al at a mean 2.48 Å and 6 Ni at a mean 2.72 Å", "Voronoi_volume_A3": 12.1}, "guest_to_neighbours_A": {"Ni": [2.27, 2.31, 2.59, 2.66, 2.74], "Al": [2.5, 2.55, 2.59, 2.65, 2.72, 2.86]}, "guest_Voronoi_volume_A3": 12.6, "largest_move_of_the_host_A": 0.21, "guest_Bader_charge_e": -0.94, "segregation_energy_eV": -1.37}}, {"form": "in place of Ni, 1.6 Å from the plane (the tightest site)", "such_places_per_nm2": 5.45, "r²SCAN": {"site_without_the_guest": {"neighbours": "6 Al at a mean 2.41 Å and 6 Ni at a mean 2.69 Å", "Voronoi_volume_A3": 11.3}, "guest_to_neighbours_A": {"Ni": [2.27, 2.28, 2.55, 2.65], "Al": [2.56, 2.56, 2.57, 2.57, 2.57, 2.57]}, "guest_Voronoi_volume_A3": 11.8, "largest_move_of_the_host_A": 0.24, "guest_Bader_charge_e": -1.02, "segregation_energy_eV": -1.3}}, {"form": "in place of Ni, 2.7 Å from the plane", "such_places_per_nm2": 5.45, "r²SCAN": {"site_without_the_guest": {"neighbours": "8 Al at a mean 2.51 Å and 6 Ni at a mean 2.82 Å", "Voronoi_volume_A3": 11.9}, "guest_to_neighbours_A": {"Ni": [2.35, 2.46, 2.76, 2.77], "Al": [2.59, 2.59, 2.61, 2.61, 2.63, 2.63, 2.72, 2.72]}, "guest_Voronoi_volume_A3": 12.6, "largest_move_of_the_host_A": 0.34, "guest_Bader_charge_e": -1.18, "segregation_energy_eV": -0.6}}, {"form": "in place of Ni, 1.6 Å from the plane", "such_places_per_nm2": 5.45, "r²SCAN": {"site_without_the_guest": {"neighbours": "7 Al at a mean 2.44 Å and 5 Ni at a mean 2.84 Å", "Voronoi_volume_A3": 12.1}, "guest_to_neighbours_A": {"Al": [2.42, 2.5, 2.56, 2.59, 2.59, 2.65, 2.67], "Ni": [2.58, 2.61, 2.92, 2.93, 3.06]}, "guest_Voronoi_volume_A3": 13.3, "largest_move_of_the_host_A": 0.24, "guest_Bader_charge_e": -1.79, "segregation_energy_eV": -0.39}}, {"form": "in place of Ni, 2.6 Å from the plane (the roomiest site)", "such_places_per_nm2": 5.45, "r²SCAN": {"site_without_the_guest": {"neighbours": "8 Al at a mean 2.50 Å and 5 Ni at a mean 2.84 Å", "Voronoi_volume_A3": 12.1}, "guest_to_neighbours_A": {"Ni": [2.46, 2.81, 2.81, 2.93], "Al": [2.58, 2.58, 2.59, 2.59, 2.62, 2.62, 2.65, 2.65]}, "guest_Voronoi_volume_A3": 13.2, "largest_move_of_the_host_A": 0.21, "guest_Bader_charge_e": -1.78, "segregation_energy_eV": -0.25}}], "lowest_form": {"segregation_energy_eV": {"r²SCAN": -1.37, "PBEsol": -1.29, "RPBE": -1.18}, "agreement": "The methods agree on the sign. In r²SCAN, PBEsol and RPBE the boundary binds the guest. They span 0.19 eV, or 14% of the largest."}, "cohesion": {"method": "The cell is parted at the weakest cut that was found for the clean boundary (others may be as weak) by 13 Å of vacuum, with a dipole correction, and relaxed. The change in the work of separation is the guest's energy on the faces less that in its lowest form at the boundary (Rice and Wang's measure), so a positive one strengthens it and a negative one embrittles it. This is ideal brittle parting, with no plasticity, and it matters only as far as the guest gathers there. r²SCAN relaxed 4 of the potential's forms on the faces.", "lab_check": "Too few measurements could be compared to pass or fail our changes to cohesion in conducting compounds. r²SCAN had the right sign for 0 of 2 guests that mechanical tests find to strengthen NiAl's boundaries, or for 2 of 2 with the guest left where the cut finds it. No other compound was checked.", "doubts": ["Some of these results are doubtful; see the notes after them."], "with_the_guest_in_its_lowest_form_on_or_just_under_either_face": {"form": "0.5 Å beyond the outermost plane of a face that ends in Al and Ni, with one Ni site left empty 2.3 Å away", "r²SCAN": {"site_without_the_guest": {"neighbours": "4 Al at a mean 2.39 Å and 4 Ni at a mean 2.82 Å"}, "guest_off_that_site_A": 2.27, "guest_to_neighbours_A": {"Ni": [2.24, 2.28, 2.32], "Al": [2.55, 2.9]}, "largest_move_of_the_host_A": 0.14, "guest_Bader_charge_e": -0.01, "change_in_work_function_eV": 0.15, "segregation_energy_eV": -2.66}, "change_in_work_of_separation_eV_per_guest": {"r²SCAN": -1.29, "PBEsol": -1.24, "RPBE": -1.03}, "at_this_coverage": {"r²SCAN": {"J_m2": -0.28, "percent_of_the_clean_work": -8.6}}, "agreement": "The methods agree on the sign. In r²SCAN, PBEsol and RPBE it lowers the work of separation of the boundary. They span 0.26 eV, or 20% of the largest."}, "with_the_guest_left_where_that_cut_finds_it": {"form": "in place of Ni, 0.2 Å beyond the outermost plane of a face that ends in Al and Ni", "r²SCAN": {"site_without_the_guest": {"neighbours": "4 Al at a mean 2.39 Å and 4 Ni at a mean 2.82 Å"}, "guest_to_neighbours_A": {"Ni": [2.47, 2.47, 2.8, 2.85], "Al": [2.57, 2.57, 2.65, 2.65]}, "largest_move_of_the_host_A": 0.41, "guest_Bader_charge_e": -0.81, "change_in_work_function_eV": -0.02, "segregation_energy_eV": -2.44}, "change_in_work_of_separation_eV_per_guest": {"r²SCAN": -1.07, "PBEsol": -1.03, "RPBE": -0.89}, "at_this_coverage": {"r²SCAN": {"J_m2": -0.23, "percent_of_the_clean_work": -7.1}}, "agreement": "The methods agree on the sign. In r²SCAN, PBEsol and RPBE it lowers the work of this parting, which isn't the easiest. They span 0.18 eV, or 17% of the largest."}, "notes_on_the_results": {"doubts": ["In r²SCAN, on the faces, the cell without the guest is magnetic, which may be an artefact."]}}, "structure": {"about": "The lowest form at the boundary, relaxed in r²SCAN, in Å, from the guest outwards. The boundary is normal to z.", "cell": [[5.728, 6.404, 0.0], [-5.728, 6.404, 0.0], [0.0, 0.0, 28.848]], "atoms": "Si 0.00 0.00 0.00; Ni -1.21 0.30 1.90; Ni 1.45 0.24 1.78; Al -1.36 0.54 -2.03; Al 0.17 2.29 1.12; Al 1.65 0.50 -1.93; Ni -2.58 -0.24 -0.10; Al -1.31 -2.26 -0.47; Ni 0.15 2.32 -1.29; Al 1.63 -2.14 -0.45; Ni 0.14 -1.40 -2.36; Al 0.15 -1.72 2.28; Ni 3.06 -0.23 -0.08; Al -2.67 2.09 1.02; Al 3.00 2.06 1.04; Al 0.18 0.96 3.69; Al -2.69 -1.65 2.17; Ni -2.72 2.43 -1.35; Ni -2.70 -1.47 -2.46; Ni 0.17 1.15 -3.80; Al 3.03 -1.62 2.17; Ni 3.02 2.38 -1.34; Ni 3.04 -1.44 -2.46; Ni 0.19 -3.97 -1.32; Ni -1.28 2.89 2.95; Ni 1.61 2.89 2.95; Al 0.18 -4.32 1.04; Al -1.25 4.25 -0.49; Ni -4.07 0.31 1.87; Ni -1.27 -1.02 4.21; Al -4.12 0.50 -1.85; Al 1.61 4.26 -0.49; Al -1.26 3.08 -3.17; Ni 1.59 -1.03 4.19; Al -2.69 0.95 3.68; Al -1.26 -0.77 -4.42; Al 1.59 3.06 -3.16; Al 1.59 -0.77 -4.41; Al -1.25 -3.32 -3.17; Ni -1.30 -3.57 2.93; Al 3.00 0.92 3.64; Al 1.58 -3.29 -3.18; Ni 4.46 0.32 1.89; Ni -2.76 1.19 -3.85; Ni 1.62 -3.55 2.93; Al 4.49 0.51 -1.86; Ni 3.06 1.16 -3.81; Al 0.18 4.82 2.20; Ni 0.18 4.96 -2.46; Al 0.16 -2.92 4.87; Ni 0.16 -2.69 -5.11; Ni -1.26 1.61 5.56; Ni -4.12 -1.02 4.21; Ni 1.60 1.61 5.54; Al 0.17 3.51 4.87; Al -4.13 -0.77 -4.41; Al -1.27 1.80 -5.73; Ni 0.18 6.16 -0.06; Al 0.17 -0.34 6.16; Al 1.60 1.80 -5.73; Ni 4.45 -1.02 4.21; Al -2.69 -2.91 4.87; Ni 0.17 3.73 -5.06; Ni -2.69 -2.68 -5.05; Al 4.47 -0.77 -4.41; Ni 0.17 -0.13 -6.34; Al 3.02 -2.90 4.88; Ni 3.02 -2.67 -5.06; Ni 0.18 -5.24 -3.80; Al 0.18 -5.46 3.66; Al -2.69 -0.34 6.16; Al 3.02 -0.34 6.15; Ni -2.70 -0.12 -6.35; Ni 3.03 -0.13 -6.34; Ni -4.13 1.59 5.55; Ni -1.26 -2.25 6.77; Ni 1.59 -2.25 6.78; Al -1.28 -2.05 -6.99; Ni -1.27 -4.82 5.53; Al 1.60 -2.05 -6.99; Al -1.26 -4.61 -5.74; Al 1.59 -4.60 -5.75; Al 0.17 2.22 7.46; Ni 0.17 2.41 -7.67; Ni -1.27 4.16 6.78; Ni 1.61 4.16 6.78; Ni -1.26 0.29 8.10; Al -2.70 2.22 7.46; Ni 1.60 0.28 8.09; Al -1.26 4.34 -6.98; Al 3.03 2.22 7.45; Al 1.60 4.34 -6.98; Al -1.26 0.51 -8.28; Ni -5.56 -0.13 -6.35; Al 1.60 0.51 -8.28; Ni -2.69 2.42 -7.68; Al 0.16 -4.19 7.45; Ni 3.03 2.42 -7.67; Al 0.17 6.06 6.15; Ni 0.16 -3.98 -7.68; Al 0.17 -1.64 8.72; Ni 0.17 -1.42 -8.89; Ni -4.13 0.28 8.09; Ni 4.46 0.28 8.09; Al -2.69 -1.63 8.72; Al -4.13 0.51 -8.28; Al 3.03 -1.64 8.72; Ni -2.70 -1.42 -8.89; Al 4.46 0.51 -8.28; Ni 3.04 -1.43 -8.89; Ni -1.26 2.83 9.37; Ni 1.60 2.83 9.37; Al 0.17 4.77 8.72; Al 0.17 0.93 10.02; Ni -1.26 -3.58 9.37; Al -1.26 3.08 -9.58; Ni 1.60 -3.58 9.38; Ni 0.17 4.97 -8.89; Al 1.60 3.08 -9.58; Al -1.27 -3.32 -9.58; Al 1.60 -3.32 -9.58; Ni 0.17 1.20 -10.23; Al -2.70 0.93 10.02; Al 3.03 0.93 10.02; Ni -2.70 1.21 -10.23; Ni 3.03 1.21 -10.23; Ni -1.26 -0.98 10.65; Ni 1.60 -0.99 10.65; Al -1.26 -0.77 -10.76; Al 1.60 -0.77 -10.76; Al 0.17 -5.48 10.02; Ni 0.17 -5.19 -10.22; Ni -4.13 -0.98 10.65; Al -4.13 -0.77 -10.76; Ni 4.46 -0.99 10.65; Al 0.17 -2.91 11.25; Al 4.47 -0.77 -10.76; Al 0.17 3.49 11.25; Ni 0.17 -2.69 -11.51; Al -2.70 -2.91 11.25; Al 3.03 -2.92 11.25; Ni 0.17 3.71 -11.51; Ni -2.70 -2.69 -11.51; Ni -1.26 1.60 11.96; Ni 1.60 1.60 11.96; Ni 3.03 -2.69 -11.51; Al -1.26 1.82 -12.26; Al 1.60 1.82 -12.26; Ni 0.17 -0.13 -12.54; Al 0.17 -0.34 12.58; Ni -4.13 1.60 11.96; Ni -2.70 -0.13 -12.54; Al -2.70 -0.34 12.58; Ni 3.03 -0.13 -12.54; Al 3.03 -0.34 12.58; Ni -1.26 -4.80 11.96; Al -1.26 -4.59 -12.26; Al 1.60 -4.59 -12.26; Ni -1.26 -2.26 13.09; Ni 1.60 -2.26 13.09; Al -1.26 -1.91 -13.40; Al 1.60 -1.91 -13.40; Ni -5.56 -0.13 -12.54; Ni -1.26 4.14 13.09; Ni 1.60 4.14 13.09; Al 0.17 6.06 12.58; Al 0.17 2.32 13.95; Al -1.26 4.49 -13.40; Al 1.60 4.49 -13.40; Al -2.70 2.32 13.95; Ni -1.26 0.41 14.35; Ni 1.60 0.41 14.35; Al 3.03 2.32 13.95; Al 0.17 -4.08 13.95; Ni -4.13 0.41 14.35; Ni 4.46 0.41 14.35"}, "run_times": ["relaxations with the learned potential PET-MAD, which propose the guest's sites, 3 runs (128 to 176 atoms): 78 to 133 s each on 16 vCPUs (AMD EPYC, Intel Xeon).", "r²SCAN relaxation, 9 runs (128 to 176 atoms): 86 to 282 s each on 8 vCPUs (AMD EPYC).", "r²SCAN single point, with a search for lower electronic states, in the DFT code, 2 runs (128 to 176 atoms): 30 to 138 s each on one H200.", "r²SCAN single point, with a search for lower electronic states, in the DFT code, 7 runs (128 to 176 atoms): 261 to 2,111 s each on 16 vCPUs (AMD EPYC, AMD EPYC 9755, Intel Xeon).", "PBEsol stresses of the perfect crystal, for its lattice, in the DFT code (2 atoms): 5 s on 16 vCPUs (AMD EPYC).", "PBEsol single point, with a search for lower electronic states, in the DFT code, 2 runs (128 to 176 atoms): 20 to 21 s each on one H200.", "PBEsol single point, with a search for lower electronic states, in the DFT code, 3 runs (128 to 176 atoms): 56 to 927 s each on 16 vCPUs (AMD EPYC, Intel Xeon).", "RPBE stresses of the perfect crystal, for its lattice, in the DFT code (2 atoms): 7 s on 16 vCPUs (AMD EPYC).", "RPBE single point, with a search for lower electronic states, in the DFT code, 3 runs (128 to 176 atoms): 21 to 34 s each on one H200.", "RPBE single point, with a search for lower electronic states, in the DFT code, 3 runs (128 to 176 atoms): 88 to 872 s each on 16 vCPUs (AMD EPYC, AMD EPYC 9755, Intel Xeon).", "r²SCAN relaxation, 3 runs (176 atoms): 12 to 14 s each on one H100.", "r²SCAN relaxation, 3 runs (176 atoms): 438 to 580 s each on 16 vCPUs (AMD EPYC, AMD EPYC 9755).", "r²SCAN single point, with a search for lower electronic states, in the DFT code (176 atoms): 89 s on one H100.", "r²SCAN single point, with a search for lower electronic states, in the DFT code (176 atoms): 2,423 s on 32 vCPUs (Intel Xeon).", "PBEsol single point, with a search for lower electronic states, in the DFT code, 2 runs (176 atoms): 31 to 36 s each on one H100.", "RPBE single point, with a search for lower electronic states, in the DFT code (176 atoms): 35 s on one H100."]}